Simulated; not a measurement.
{"formula": "Mn9Al2Si8O24(OH)8", "space_group": "P-1", "property": "Bader charges", "method": {"name": "r²SCAN+U (U = 1.7 eV on Mn), with Bader's analysis of the density", "program": "our DFT code", "known_error": "In our tests on over 100 crystals, our DFT code's and VASP's mean charges of an element differed by 0.01 e in the median, and by about 0.3 e at most, in perchlorates, where our DFT code's match a calculation with all the electrons."}, "notes": ["Sites are numbered by element in the order of the structure's list, and are given only where an element's atoms differ by 0.05 e or more.", "A Bader charge is not an oxidation state: in a salt it's usually smaller, and in an alloy it also counts how the atoms share the space.", "Our own script averages the atoms' charges, and gives any maximum of the density on a bond between two like atoms of a non-metal or metalloid to those atoms.", "The remaining notes are on the crystal's structure and ground state.", "In our tests on oxides of divalent Mn or Ni, the gap in r²SCAN with a U was mostly too narrow, by up to 1.8 eV.", "r²SCAN+U can choose the wrong magnetic order, or give one to a crystal that really has none."], "caution": "The crystal's structure or ground state is in some doubt; see the notes after the results.", "structure": {"cell": {"a": 7.641, "b": 8.347, "c": 10.38, "alpha": 104.15, "beta": 104.57, "gamma": 93.93}, "sites": [["Mn", "1a", 0, 0, 0], ["Mn", "2i", 0.1203, 0.1635, 0.5568], ["Mn", "2i", 0.1394, 0.3904, 0.0718], ["Mn", "2i", 0.4195, 0.1645, 0.2015], ["Mn", "2i", 0.446, 0.4289, 0.7262], ["Al", "2i", 0.267, 0.7794, 0.1316], ["H", "2i", 0.0221, 0.3254, 0.8074], ["H", "2i", 0.1362, 0.9891, 0.2705], ["H", "2i", 0.3891, 0.5739, 0.9895], ["H", "2i", 0.5007, 0.0159, 0.6264], ["Si", "2i", 0.1797, 0.7429, 0.7991], ["Si", "2i", 0.2062, 0.4321, 0.398], ["Si", "2i", 0.3024, 0.8098, 0.4523], ["Si", "2i", 0.3137, 0.1141, 0.8575], ["O", "2i", 0.011, 0.6284, 0.6754], ["O", "2i", 0.0543, 0.6381, 0.1323], ["O", "2i", 0.1214, 0.7674, 0.9436], ["O", "2i", 0.1396, 0.9252, 0.4421], ["O", "2i", 0.1766, 0.9829, 0.1883], ["O", "2i", 0.1995, 0.9267, 0.7695], ["O", "2i", 0.2275, 0.6322, 0.4673], ["O", "2i", 0.2472, 0.1652, 0.9983], ["O", "2i", 0.2552, 0.2422, 0.7638], ["O", "2i", 0.2734, 0.3442, 0.5199], ["O", "2i", 0.3133, 0.3958, 0.2791], ["O", "2i", 0.3555, 0.5761, 0.0738], ["O", "2i", 0.3651, 0.6622, 0.8054], ["O", "2i", 0.3851, 0.7872, 0.3204], ["O", "2i", 0.4661, 0.8932, 0.5967], ["O", "2i", 0.471, 0.9053, 0.1162]], "relaxed_in": "r²SCAN+U (U = 1.7 eV on Mn)", "starting_structure": "a measured one from the Crystallography Open Database"}, "values": {"mean_charges_e": {"Mn": 1.56, "Al": 2.6, "H": 0.61, "Si": 3.33, "O": -1.59}, "charges_of_unlike_sites_e": {"Mn1": 1.56, "Mn2": 1.53, "Mn3": 1.56, "Mn4": 1.58, "Mn5": 1.58, "O1": -1.7, "O2": -1.42, "O3": -1.65, "O4": -1.59, "O5": -1.43, "O6": -1.7, "O7": -1.7, "O8": -1.6, "O9": -1.59, "O10": -1.58, "O11": -1.61, "O12": -1.42, "O13": -1.6, "O14": -1.65, "O15": -1.5, "O16": -1.66}, "mean_basin_volumes_Å3": {"Mn": 10.7, "Al": 3.2, "H": 1.9, "Si": 2.8, "O": 14.8}}, "ground_state": {"method": "r²SCAN+U", "program": "our DFT code", "energy_above_hull_meV_per_atom": 0, "magnetic_order": "ferrimagnetic", "kind_of_order_is_decided_in_this_method": false}, "notes_on_the_results": {"notes": ["The remaining notes are on the crystal's structure and ground state.", "The magnetic order is undecided, since the lowest states are too close to rank with confidence."]}, "run_times": {"this_property": ["Our DFT code, r²SCAN+U single point with Bader charges (59 atoms, 96 k-points, spin-polarised): 9.1 min on 16 vCPUs (AMD EPYC)."]}}